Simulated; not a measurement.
{"subject": "InSb with N on 6.25% of the Sb sites (9.0×10²⁰ cm⁻³)", "series": ["Dopants on 6.25% of the Sb sites of InSb (9.0×10²⁰ cm⁻³)", "N on Sb in InSb"], "host": {"name": "InSb", "space_group": "F-43m", "conventional_vectors_ang": {"a": [6.521, 0.0, 0.0], "b": [0.0, 6.521, 0.0], "c": [0.0, 0.0, 6.521]}, "about": "Its lattice was relaxed beforehand in our DFT code, with r²SCAN+rVV10.", "conduction_edge_at": "Γ", "valence_edge_at": "Γ"}, "cell": {"about": "One neutral dopant in a periodic cell with the undoped lattice, so the dopants form an ordered array, all of them substitutional, with no pairs, clusters or compensating defects. It doesn't show whether so much can be dissolved, or how much of it would be active in a real sample. In particular, one neutral dopant can't form a negative DX centre by taking another's electron.", "formula": "In16Sb15N", "nearest_dopants_apart_ang": 11.3, "vectors_ang": [[-6.521, 6.521, 6.521], [6.521, -6.521, 6.521], [6.521, 6.521, -6.521]]}, "structure": {"method": "r²SCAN in VASP 6.6.1 (our patched build), on a k-mesh of 3×3×3, through Γ, with our own optimiser. PBEsol first relaxed 6 starts with no symmetry in a cell of 64 atoms: the dopant on its site, with its neighbours moved out or in, with a bond broken in either of two ways, and shaken. r²SCAN then relaxed the lowest few there, each with the symmetry that it nearly had, and the best once more with no symmetry and a bond stretched. The lowest, and up to three others that might be lower at this concentration, were then relaxed in this cell. A form with less symmetry is taken only if it's lower by about 0.03 eV. In r²SCAN, a dopant whose valence differs from the replaced atom's began with a moment, and unless one is given lost it, or was lower without it. A hybrid's own relaxation, which wasn't run, might trap a carrier that this leaves free.", "site": "Sb site, beside 4 In", "point_group": "-43m", "keeps_the_site's_symmetry": true, "dopant's_move_ang": 0.0, "bonds_ang": ["In 2.282", "In 2.282", "In 2.282", "In 2.282"], "the_replaced_atom's_bonds_ang": ["In 2.824", "In 2.824", "In 2.824", "In 2.824"], "atoms_near_the_dopant_ang": ["N 0.000 0.000 0.000", "In -1.317 -1.317 -1.317", "In 1.317 1.317 -1.317", "In 1.317 -1.317 1.317", "In -1.317 1.317 1.317"]}, "lattice_strain": {"method": "r²SCAN in VASP 6.6.1 (our patched build): the doped cell's stress, less the undoped cell's and corrected for the plane waves' cutoff and the forces left on its atoms, over the host's stiffness. This is the strain that would free the cell, to first order, averaged over the dopant's orientations. It includes the free carriers' own effect. The bands below are at the undoped lattice, and the gap's further change is the undoped host's under this strain, in r²SCAN.", "known_error": "Against measured lattices, for 17 dopants in Si, Ge, diamond, GaAs, GaSb and two oxides, the median error in the strain over the dopants' density was 0.25 Å³, or 9%, with every sign right, which passed our check. In those oxides, Nb's in SrTiO₃ was 1% too large, and Sn's in In₂O₃ 37% too small. It has no layered host.", "mean_linear_strain_percent": -1.493, "linear_strain_over_the_dopants'_density_ang3": -16.56, "gap's_further_change_eV": 0.273}, "bands": {"method": "Each method is a self-consistent run in VASP 6.6.1 (our patched build) on the structure above, with a Gaussian smearing of 0.08 eV and no spin–orbit coupling. Our own script unfolds its orbitals by projecting them on the host's Bloch states. A doped cell's band edge is where most of the weight of the host's edge state has gone, so the dopant's own states may lie in the gap beyond it. Where the dopant splits degenerate states, an edge or valley is the mean of those that fold onto one k-point of the cell. Changes are from the same cell with no dopant, and an edge's own shift is against the mean potential at the cores of the host's atoms beyond the dopant's neighbours. A share on an atom is that of the weight within all the atoms' spheres. Carriers count as free where over half of their orbital (or 35%, if that gives a whole number of them) lies on the host's few states nearest the edge, or nearly all on its nearest dozen, and the edge itself holds some. Two filled orbitals that share one such state evenly count as one. The plane waves reach 430 eV, with the PAW files In_d_GW, N_GW and Sb_GW. The array folds host states near the conduction edge onto each other, and the dopant's self-consistent potential mixes them. The scattering potential is the root-mean-square matrix element between those that first become nearly level, about 0.72 eV from the edge and 0.96 Å⁻¹ apart, times the cell's volume. Where a second band is nearly level at the same wavevector, the mean includes the element with it too, which may be zero by symmetry. In the Born approximation the rate of scattering between them goes as its square. It isn't a mobility, and says nothing of scattering between other states. It's left out where the dopant mixes them strongly with further levels.", "known_error": "For 11 isovalent dopants in tetrahedral hosts and In₂O₃, HSE06's change of gap, with the lattice free, always had the measured sign, and a median error of 0.02 eV, or 18% (15 to 34% in the meta-GGAs). It missed our check on the differences between one host's dopants. In our tests on F in ZnO and Al in Si, a cutoff of 620 eV with finer grids moved the meta-GGAs' change of gap, Fermi level and mass by at most 1%. For Al in 54 atoms of Si, a finer k-mesh moved HSE06's by 3%, 1% and under 1%. The array's shape matters. For 147 dopants in two shapes of cell, scaled to one concentration, r²SCAN's change of gap differed by a median of 0.012 eV (28% of it), and for one in ten by over 0.04 eV, or more than its own size. ", "HSE06, a screened hybrid": {"k_mesh": "2×2×2, shifted off Γ", "spin": "It was run without spin.", "outcome": "It adds no carriers of its own, but the cell has no gap, and so is a semimetal.", "undoped_gap_eV": 0.32, "gap_change_eV": -0.728, "conduction_edge": {"shift_eV": -0.8, "weight_kept_percent": 70, "on_the_dopant_percent": 4.4, "split_between": [{"shift_eV": -0.8, "weight_percent": 69}, {"shift_eV": 1.457, "weight_percent": 25}]}, "valence_edge": {"shift_eV": -0.073, "weight_kept_percent": 86, "on_the_dopant_percent": 1.9}, "gap_between_the_cell's_filled_and_empty_bands_at_the_k_points_run_eV": 0.0, "scattering_potential_for_electrons_eV_ang3": 160.0, "notes": ["The conduction edge has fallen below the valence edge, so the gap is inverted."]}, "r²SCAN, a meta-GGA": {"k_mesh": "6×6×6, shifted off Γ", "spin": "It was run without spin.", "outcome": "It adds no carriers of its own, but the cell has no gap, and so is a semimetal.", "gap_change_eV": -0.712, "conduction_edge": {"shift_eV": -0.793, "weight_kept_percent": 68, "on_the_dopant_percent": 4.2, "split_between": [{"shift_eV": -0.793, "weight_percent": 67}, {"shift_eV": 1.367, "weight_percent": 27}]}, "valence_edge": {"shift_eV": -0.081, "weight_kept_percent": 85, "on_the_dopant_percent": 2.2}, "gap_between_the_cell's_filled_and_empty_bands_at_the_k_points_run_eV": 0.0, "scattering_potential_for_electrons_eV_ang3": 160.0, "notes": ["The conduction edge has fallen below the valence edge, so the gap is inverted."]}, "TASK, a meta-GGA made for band gaps": {"k_mesh": "6×6×6, shifted off Γ", "spin": "It was run without spin.", "outcome": "It adds no carriers of its own, but the cell has no gap, and so is a semimetal.", "gap_change_eV": -0.756, "conduction_edge": {"shift_eV": -0.846, "weight_kept_percent": 69, "on_the_dopant_percent": 5.1, "split_between": [{"shift_eV": -0.846, "weight_percent": 69}, {"shift_eV": 1.518, "weight_percent": 26}]}, "valence_edge": {"shift_eV": -0.091, "weight_kept_percent": 86, "on_the_dopant_percent": 2.1}, "gap_between_the_cell's_filled_and_empty_bands_at_the_k_points_run_eV": 0.0, "scattering_potential_for_electrons_eV_ang3": 170.0, "notes": ["The conduction edge has fallen below the valence edge, so the gap is inverted."]}, "LAK, a meta-GGA made for gaps and bonding": {"k_mesh": "6×6×6, shifted off Γ", "spin": "It was run without spin.", "outcome": "It adds no carriers of its own, but the cell has no gap, and so is a semimetal.", "gap_change_eV": -0.751, "conduction_edge": {"shift_eV": -0.825, "weight_kept_percent": 66, "on_the_dopant_percent": 4.4, "split_between": [{"shift_eV": -0.825, "weight_percent": 66}, {"shift_eV": 1.27, "weight_percent": 27}]}, "valence_edge": {"shift_eV": -0.074, "weight_kept_percent": 85, "on_the_dopant_percent": 2.1}, "gap_between_the_cell's_filled_and_empty_bands_at_the_k_points_run_eV": 0.0, "scattering_potential_for_electrons_eV_ang3": 170.0, "notes": ["The conduction edge has fallen below the valence edge, so the gap is inverted."]}}, "run_times": ["PBEsol relaxation of a doped cell in VASP, 6 runs (64 atoms): 436 to 1,685 s each on 8 vCPUs (AMD EPYC).", "r²SCAN relaxation of a doped cell in VASP, 3 runs (64 atoms): 863 to 5,530 s each on 32 vCPUs (AMD EPYC).", "r²SCAN relaxation of a doped cell in VASP (32 atoms): 710 s on 16 vCPUs (AMD EPYC).", "r²SCAN stress of the doped cell in VASP (32 atoms): 1,332 s on 16 vCPUs (AMD EPYC).", "r²SCAN stress of the undoped cell in VASP (32 atoms): 1,314 s on 16 vCPUs (AMD EPYC).", "r²SCAN bands of the doped cell in VASP (32 atoms): 607 s on 32 vCPUs (Intel Xeon).", "r²SCAN bands of the undoped cell in VASP (32 atoms): 871 s on 32 vCPUs (Intel Xeon).", "TASK bands of the doped cell in VASP (32 atoms): 536 s on 32 vCPUs (AMD EPYC).", "TASK bands of the undoped cell in VASP (32 atoms): 584 s on 32 vCPUs (AMD EPYC).", "LAK bands of the doped cell in VASP (32 atoms): 702 s on 32 vCPUs (AMD EPYC).", "LAK bands of the undoped cell in VASP (32 atoms): 649 s on 32 vCPUs (AMD EPYC).", "HSE06 bands of the doped cell in VASP (32 atoms): 1,483 s on 32 vCPUs (AMD EPYC).", "HSE06 bands of the undoped cell in VASP (32 atoms): 1,793 s on 32 vCPUs (AMD EPYC)."]}